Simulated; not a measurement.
{"formula": "Hf2V4Si3C3", "space_group": "C2/c", "property": "magnetic ground state among collinear orders", "method": {"name": "r²SCAN", "program": "dft", "known_error": "On metals of V to Ni other than oxides and halides in our tests, it told rightly whether a magnet has a net moment or is an antiferromagnet in 82 of 96, made strong magnets' net moments 14% too large on average, and gave moments to 13 of 22 that have no magnetic order. Its competing phases and elements may have used any of our builds. Put on one zero, their energies agreed within 0.13 meV per atom in nine of ten, but about one magnetic run in fifty ended in another state."}, "notes": ["The moments are spins alone, and a site's is that within a sphere whose radius is about 0.4 of its atom's shortest bond.", "A label such as V1 counts that element's sites, in the structure's order.", "The values with spin–orbit coupling rest on a further run, with no atom moved and the spins started along c. All the others leave it out.", "Plain r²SCAN's moments in the antiferromagnetic metals that we tested were about right where the measured ones are large, but 1 to 2 μB too high where those are about 2 μB or less. Plain r²SCAN also gives moments, small or large, to many metals that have no magnetic order."], "caution": "Some of these results are doubtful; see the notes after them.", "values": {"magnetic_order": "antiferromagnetic", "kind_of_order_is_decided_in_this_method": false, "net_moment_μB_per_formula_unit": 0.0, "site_moments_μB": {"V1": [0.2, -0.2], "V2": [0.22, -0.22]}, "with_spin_orbit": {"sizes_of_spin_moments_μB": {"V": 0.2}}, "without_it_on_the_same_k_points": {"sizes_of_spin_moments_μB": {"V": 0.2}}, "list_of_orders": [{"order": "the ground state's order (spins opposed in all of the V1–V1 pairs at 2.73 Å)", "energy_meV_per_magnetic_atom": -1.3}, {"order": "parallel spins", "energy_meV_per_magnetic_atom": 0}, {"order": "no moments", "energy_meV_per_magnetic_atom": 1.1}]}, "structure": {"cell": {"a": 8.975, "b": 5.181, "c": 12.979, "beta": 103.72}, "sites": [["Hf", "8f", 0.0417, 0.0809, 0.885], ["V", "8f", 0.1117, 0.4108, 0.083], ["V", "8f", 0.2243, 0.4203, 0.4169], ["Si", "4e", 0, 0.4517, 0.25], ["Si", "8f", 0.2306, 0.1446, 0.2506], ["C", "4c", 0.25, 0.25, 0], ["C", "8f", 0.0848, 0.2538, 0.4999]], "relaxed_in": "r²SCAN", "starting_structure": "a calculated one from the Open Quantum Materials Database"}, "ground_state": {"method": "r²SCAN", "program": "dft", "energy_above_hull_meV_per_atom": 82}, "notes_on_the_results": {"notes": ["By their coarse meshes of k-points, the list's energies can be several meV off.", "The magnetic order is undecided, since the lowest states are too close to rank with confidence. One of them has a net moment of 1.1 μB per formula unit, and the values are for another. Spins are opposed in all of the V1–V1 pairs at 2.73 Å and in all of the V1–V2 pairs at 2.73 Å. The spins form (001) layers 2.1 to 4.2 Å apart, two up and two down. DFT often gives a metal weak moments that the real one lacks, so this one's may not be real.", "This is the lowest state found from 52 collinear starts. The list's distances and energies, per V, are from rougher runs with fewer k-points, on the structure relaxed from parallel spins. With the full k-points, and relaxed only where that promised a gain, this state lies 1.0 meV per V below parallel spins. Relaxing this order promised next to no gain, so its structure is the one to which the parallel start relaxed."]}}